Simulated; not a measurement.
{"formula": "La4RhGa3", "space_group": "Pmm2", "property": "magnetic ground state among collinear orders", "method": {"name": "r²SCAN", "program": "dft", "known_error": "On metals with no moment on V to Ni or in an f shell in our tests, it told rightly whether a magnet has a net moment or is an antiferromagnet in 4 of 7, gave moments to 7 of 18 that have no magnetic order, and made weak magnets' moments several times too large. Its competing phases and elements may have used any of our builds. Put on one zero, their energies agreed within 0.13 meV per atom in nine of ten, but about one magnetic run in fifty ended in another state."}, "notes": ["The moments are spins alone, and a site's is that within a sphere whose radius is about 0.4 of its atom's shortest bond.", "A label such as La2 counts that element's sites, in the structure's order.", "The polarisation is averaged over about 0.1 eV."], "caution": "Some of these results are doubtful; see the notes after them.", "values": {"magnetic_order": "ferromagnetic", "kind_of_order_is_decided_in_this_method": false, "net_moment_μB_per_formula_unit": 0.4, "magnetisation_T": 0.022, "site_moments_μB": {"La2": 0.07, "La3": 0.06}, "spin_polarisation_at_fermi_level_percent": 8, "list_of_orders": [{"order": "parallel spins", "energy_meV_per_magnetic_atom": 0}, {"order": "no moments", "energy_meV_per_magnetic_atom": 2.3}]}, "structure": {"cell": {"a": 4.281, "b": 4.544, "c": 10.98}, "sites": [["La", "1a", 0, 0, 0], ["La", "1b", 0, 0.5, 0.475], ["La", "1c", 0.5, 0, 0.7003], ["La", "1d", 0.5, 0.5, 0.2038], ["Rh", "1a", 0, 0, 0.2531], ["Ga", "1b", 0, 0.5, 0.7742], ["Ga", "1c", 0.5, 0, 0.4006], ["Ga", "1d", 0.5, 0.5, 0.9136]], "relaxed_in": "r²SCAN", "starting_structure": "a calculated one from the Alexandria database"}, "ground_state": {"method": "r²SCAN", "program": "dft", "energy_above_hull_meV_per_atom": 30}, "notes_on_the_results": {"notes": ["By their coarse meshes of k-points, the list's energies can be several meV off.", "The magnetic order is undecided, since the lowest states are too close to rank with confidence. One of them has no moments, and the values are for another. DFT often gives a metal weak moments that the real one lacks, so this one's may not be real.", "This is the lowest state found from seven collinear starts. The list's distances and energies, per magnetic atom, are from rougher runs with fewer k-points, on the structure relaxed from parallel spins. With the full k-points, and relaxed only where that promised a gain, the best other state lies 2.5 meV per magnetic atom higher. The atoms that count as magnetic here are half of the La."]}}